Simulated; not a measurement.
{"formula": "Ca16Mg12Ga", "space_group": "Cm", "property": "Bader charges", "method": {"name": "r²SCAN, with Bader's analysis of the density", "program": "our DFT code", "known_error": "In our tests on over 100 crystals, our DFT code's and VASP's mean charges of an element differed by 0.01 e in the median, and by about 0.3 e at most, in perchlorates, where our DFT code's match a calculation with all the electrons."}, "notes": ["Sites are numbered by element in the order of the structure's list, and are given only where an element's atoms differ by 0.05 e or more.", "A Bader charge is not an oxidation state: in a salt it's usually smaller, and in an alloy it also counts how the atoms share the space.", "Our own script averages the atoms' charges, and gives any maximum of the density on a bond between two like atoms of a non-metal or metalloid to those atoms.", "Electrons between the atoms, as in an electride, count as an atom's unless the density has a maximum there."], "structure": {"cell": {"a": 12.346, "b": 17.06, "c": 10.693, "beta": 123.97}, "sites": [["Ca", "2a", 0, 0, 0], ["Ca", "2a", 0.0172, 0, 0.3537], ["Ca", "2a", 0.2992, 0, 0.0365], ["Ca", "2a", 0.4074, 0, 0.658], ["Ca", "4b", 0.0322, 0.3037, 0.6526], ["Ca", "4b", 0.0538, 0.385, 0.3631], ["Ca", "4b", 0.2077, 0.2057, 0.0222], ["Ca", "4b", 0.3285, 0.3237, 0.3439], ["Ca", "4b", 0.3552, 0.3461, 0.7493], ["Ca", "4b", 0.4446, 0.1483, 0.9326], ["Mg", "2a", 0.6519, 0, 0.1672], ["Mg", "2a", 0.8402, 0, 0.5381], ["Mg", "4b", 0.1044, 0.0945, 0.6967], ["Mg", "4b", 0.1929, 0.1876, 0.5148], ["Mg", "4b", 0.2351, 0.4103, 0.9727], ["Mg", "4b", 0.2591, 0.0951, 0.3156], ["Mg", "4b", 0.5008, 0.3109, 0.1585], ["Ga", "2a", 0.683, 0, 0.6862]], "relaxed_in": "r²SCAN", "starting_structure": "a calculated one from the Alexandria database"}, "values": {"mean_charges_e": {"Ca": 1.11, "Mg": -1.26, "Ga": -2.65}, "charges_of_unlike_sites_e": {"Ca1": 1.14, "Ca2": 1.25, "Ca3": 0.92, "Ca4": 1.2, "Ca5": 1.05, "Ca6": 1.15, "Ca7": 1.08, "Ca8": 1.17, "Ca9": 1.12, "Ca10": 1.07, "Mg1": -1.47, "Mg2": -0.55, "Mg3": -1.49, "Mg4": -1.23, "Mg5": -1.01, "Mg6": -1.5, "Mg7": -1.34}, "mean_basin_volumes_Å3": {"Ca": 20.3, "Mg": 46.2, "Ga": 54.2}}, "ground_state": {"method": "r²SCAN", "program": "our DFT code", "energy_above_hull_meV_per_atom": 70, "magnetic_order": "none"}, "run_times": {"this_property": ["Our DFT code, r²SCAN single point with Bader charges (29 atoms, 96 k-points): 38 s on 16 vCPUs (AMD EPYC)."]}}